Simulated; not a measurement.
{"material": "Si₀.₅Ge₀.₅/Si₀.₈₁₂₅Ge₀.₁₅₆₂₅Sn₀.₀₃₁₂₅ on Si₀.₅Ge₀.₅(110)", "family": "junctions of silicon, germanium and tin", "design": {"substrate": "Si0.5Ge0.5", "face": "110", "first": "Si0.5Ge0.5", "second": "Si0.8125Ge0.15625Sn0.03125"}, "junction": "Si₀.₅Ge₀.₅/Si₀.₈₁₂₅Ge₀.₁₅₆₂₅Sn₀.₀₃₁₂₅ on Si₀.₅Ge₀.₅(110)", "substrate": "Si0.5Ge0.5", "face": "110", "method": "VASP. Each layer is strained to the substrate's lattice and relaxed in r²SCAN+rVV10. Its band edges are HSE06's, plus the shift that spin–orbit coupling gives the valence edge in r²SCAN. A superlattice of the two, relaxed in r²SCAN, lines them up. An alloy's conduction edge is the centre of its lowest unfolded valley. Its valence edge comes from the centre of its cell's three top levels, split again by the standard three-band formula, with its parents' calculated splitting under this strain and the cell's own strength of spin–orbit coupling.", "check_against_measurements": {"summary": "Against 19 measured junctions on (001), the barrier for holes missed by 0.10 eV on average, which passed narrowly. Most were measured by only one laboratory each, 17 have pure silicon as one side, and only three differ in tin, by up to 10%. The four barriers for electrons all join silicon to alloys with at most 35% germanium, so those in germanium-rich or tin alloys are unchecked, as are junctions of germanium with its tin alloys, the (110) face and the gaps.", "properties": {"barrier for holes": {"bar": "met", "least_change_taken_as_resolved": "0.2 eV"}, "barrier for electrons": {"bar": "missed, with only four measured junctions against the six needed, though those were 0.05 eV off on average", "least_change_taken_as_resolved": "0.2 eV"}}}, "limits": "The atoms are at rest and the interfaces abrupt. Each layer is taken as coherent and uniform, whether or not it could be grown so. This method's gaps are mostly too small, by up to about 0.3 eV in cubic III–V compounds, 0.5 in cubic II–VI ones and 0.9 in ZnO, so it can close a narrow gap that is really open. Against the centre of the top levels in cells of 256 atoms, in r²SCAN without spin–orbit coupling, an alloy's valence edge was mostly within 0.04 eV, but up to 0.12 too low in alloys of very unlike anions, whose highest, partly localised level lay up to 0.18 above it. The small cell also mixes the valleys, so the conduction edge can lie 0.3 eV above the cell's lowest level, and is then uncertain by about 0.1.", "definition": "A barrier is the step in energy that a carrier meets in passing from the first layer into the second, as the mean of the superlattice's two interfaces. For electrons it is the second layer's conduction edge less the first's, and for holes the first layer's valence edge less the second's.", "barriers_eV": {"HSE06": {"electrons": -0.171, "holes": 0.116}, "HSE06 with spin–orbit coupling": {"electrons": -0.171, "holes": 0.151}}, "alignment_as_calculated": "of type II, with electrons in the second layer and holes in the first, whose edges lie 0.82 eV apart, though its smaller barrier is near enough to zero for the method's error to change the type", "first_layer": {"material": "Si0.5Ge0.5", "cell": "one special quasirandom structure of 32 atoms", "unstrained_a_by_Vegards_law_A": 5.541, "mean_strain_in_plane_percent": 0.0, "strain_along_growth_axis_percent": -0.19, "mean_tensile_stress_in_plane_GPa": 0.3, "mean_bond_lengths_A": {"Ge–Ge": 2.439, "Si–Ge": 2.397, "Si–Si": 2.359}, "band_gap_eV": {"HSE06": 1.05, "HSE06 with spin–orbit coupling": 0.991}, "HSE06_valleys_above_conduction_edge_eV": {"Δ": [0.02, 0.02, 0.0], "X": [0.17, 0.17, 0.13], "L": [0.42, 0.42, 0.44, 0.44], "Γ": [1.46]}, "splitting_of_top_two_valence_bands_from_its_parents_under_this_strain_eV": 0.0, "small_cells_own_highest_level_above_the_valence_edge_eV": 0.014, "structure_before_relaxing": {"cell_A": [[7.836, 0.0, 0.0], [0.0, 11.082, 0.0], [0.0, 0.0, 7.836]], "symbols": ["Ge", "Si", "Ge", "Ge", "Ge", "Si", "Si", "Si", "Ge", "Ge", "Si", "Ge", "Ge", "Ge", "Ge", "Si", "Si", "Si", "Si", "Ge", "Si", "Si", "Ge", "Si", "Si", "Ge", "Ge", "Ge", "Si", "Ge", "Si", "Si"], "positions_A": [[0.0, 0.0, 0.98], [0.0, 1.385, 2.939], [1.959, 2.77, 2.939], [1.959, 4.156, 0.98], [0.0, 0.0, 4.898], [0.0, 1.385, 6.857], [1.959, 2.77, 6.857], [1.959, 4.156, 4.898], [0.0, 5.541, 0.98], [0.0, 6.926, 2.939], [1.959, 8.312, 2.939], [1.959, 9.697, 0.98], [0.0, 5.541, 4.898], [0.0, 6.926, 6.857], [1.959, 8.312, 6.857], [1.959, 9.697, 4.898], [3.918, 0.0, 0.98], [3.918, 1.385, 2.939], [5.877, 2.77, 2.939], [5.877, 4.156, 0.98], [3.918, 0.0, 4.898], [3.918, 1.385, 6.857], [5.877, 2.77, 6.857], [5.877, 4.156, 4.898], [3.918, 5.541, 0.98], [3.918, 6.926, 2.939], [5.877, 8.312, 2.939], [5.877, 9.697, 0.98], [3.918, 5.541, 4.898], [3.918, 6.926, 6.857], [5.877, 8.312, 6.857], [5.877, 9.697, 4.898]]}, "structure_after_relaxing": {"cell_A": [[7.836, 0.0, 0.0], [0.0, 11.082, 0.0], [0.0, 0.0, 7.821]], "symbols": ["Ge", "Si", "Ge", "Ge", "Ge", "Si", "Si", "Si", "Ge", "Ge", "Si", "Ge", "Ge", "Ge", "Ge", "Si", "Si", "Si", "Si", "Ge", "Si", "Si", "Ge", "Si", "Si", "Ge", "Ge", "Ge", "Si", "Ge", "Si", "Si"], "positions_A": [[0.0, 0.056, 0.978], [-0.028, 1.412, 2.95], [1.974, 2.743, 2.963], [1.99, 4.135, 0.947], [-0.0, -0.003, 4.888], [0.028, 1.412, 6.826], [1.974, 2.744, 6.813], [1.989, 4.134, 4.916], [-0.0, 5.544, 0.978], [0.031, 6.956, 2.951], [1.977, 8.337, 2.963], [1.99, 9.72, 1.009], [0.0, 5.485, 4.888], [-0.031, 6.956, 6.825], [1.976, 8.337, 6.814], [1.989, 9.718, 4.86], [3.918, 0.052, 0.978], [3.946, 1.359, 2.947], [5.862, 2.744, 2.964], [5.846, 4.135, 1.008], [3.918, -0.002, 4.888], [3.89, 1.359, 6.829], [5.862, 2.743, 6.813], [5.847, 4.134, 4.86], [3.918, 5.541, 0.978], [3.887, 6.897, 2.948], [5.86, 8.337, 2.963], [5.846, 9.72, 0.946], [3.918, 5.487, 4.888], [3.949, 6.897, 6.828], [5.859, 8.337, 6.813], [5.847, 9.718, 4.916]]}}, "second_layer": {"material": "Si0.8125Ge0.15625Sn0.03125", "cell": "one special quasirandom structure of 32 atoms", "unstrained_a_by_Vegards_law_A": 5.5, "mean_strain_in_plane_percent": 0.75, "strain_along_growth_axis_percent": -0.42, "mean_tensile_stress_in_plane_GPa": 1.8, "mean_bond_lengths_A": {"Ge–Ge": 2.444, "Ge–Sn": 2.569, "Si–Ge": 2.404, "Si–Si": 2.37, "Si–Sn": 2.527}, "band_gap_eV": {"HSE06": 0.995, "HSE06 with spin–orbit coupling": 0.971}, "HSE06_valleys_above_conduction_edge_eV": {"Δ": [0.0, 0.0, 0.01], "X": [0.09, 0.1, 0.07], "L": [0.69, 0.67, 0.81, 0.81], "Γ": [1.91]}, "splitting_of_top_two_valence_bands_from_its_parents_under_this_strain_eV": 0.073, "small_cells_own_highest_level_above_the_valence_edge_eV": 0.01, "structure_before_relaxing": {"cell_A": [[7.836, 0.0, 0.0], [0.0, 11.082, 0.0], [0.0, 0.0, 7.744]], "symbols": ["Si", "Si", "Si", "Si", "Sn", "Si", "Si", "Ge", "Si", "Si", "Si", "Ge", "Si", "Si", "Si", "Ge", "Si", "Si", "Si", "Si", "Si", "Si", "Si", "Si", "Si", "Si", "Si", "Si", "Si", "Ge", "Ge", "Si"], "positions_A": [[0.0, 0.0, 0.968], [0.0, 1.385, 2.904], [1.959, 2.77, 2.904], [1.959, 4.156, 0.968], [0.0, 0.0, 4.84], [0.0, 1.385, 6.776], [1.959, 2.77, 6.776], [1.959, 4.156, 4.84], [0.0, 5.541, 0.968], [0.0, 6.926, 2.904], [1.959, 8.312, 2.904], [1.959, 9.697, 0.968], [0.0, 5.541, 4.84], [0.0, 6.926, 6.776], [1.959, 8.312, 6.776], [1.959, 9.697, 4.84], [3.918, 0.0, 0.968], [3.918, 1.385, 2.904], [5.877, 2.77, 2.904], [5.877, 4.156, 0.968], [3.918, 0.0, 4.84], [3.918, 1.385, 6.776], [5.877, 2.77, 6.776], [5.877, 4.156, 4.84], [3.918, 5.541, 0.968], [3.918, 6.926, 2.904], [5.877, 8.312, 2.904], [5.877, 9.697, 0.968], [3.918, 5.541, 4.84], [3.918, 6.926, 6.776], [5.877, 8.312, 6.776], [5.877, 9.697, 4.84]]}, "structure_after_relaxing": {"cell_A": [[7.836, 0.0, 0.0], [0.0, 11.082, 0.0], [0.0, 0.0, 7.746]], "symbols": ["Si", "Si", "Si", "Si", "Sn", "Si", "Si", "Ge", "Si", "Si", "Si", "Ge", "Si", "Si", "Si", "Ge", "Si", "Si", "Si", "Si", "Si", "Si", "Si", "Si", "Si", "Si", "Si", "Si", "Si", "Ge", "Ge", "Si"], "positions_A": [[-0.027, 0.03, 0.976], [-0.004, 1.499, 2.789], [1.976, 2.77, 2.861], [1.977, 4.175, 0.976], [-0.016, 0.023, 4.835], [-0.008, 1.494, 6.894], [1.979, 2.776, 6.82], [1.955, 4.15, 4.833], [0.0, 5.529, 0.972], [-0.011, 6.924, 2.901], [1.975, 8.241, 2.885], [1.955, 9.708, 0.972], [-0.024, 5.548, 4.836], [0.012, 6.903, 6.78], [1.951, 8.261, 6.796], [2.069, 9.605, 4.837], [3.942, 0.016, 0.971], [3.926, 1.395, 2.898], [5.864, 2.801, 2.886], [5.862, 4.181, 0.972], [3.939, 0.012, 4.837], [3.93, 1.391, 6.783], [5.861, 2.806, 6.796], [5.881, 4.158, 4.837], [3.92, 5.504, 0.998], [3.926, 6.898, 2.881], [5.857, 8.287, 2.88], [5.877, 9.73, 0.996], [3.941, 5.526, 4.813], [3.9, 6.874, 6.801], [5.881, 8.306, 6.8], [5.768, 9.628, 4.812]]}}, "superlattice_before_relaxing": {"cell_A": [[7.836, 0.0, 0.0], [0.0, 11.082, 0.0], [0.0, 0.0, 31.133]], "symbols": ["Ge", "Si", "Ge", "Ge", "Ge", "Si", "Si", "Si", "Ge", "Ge", "Si", "Ge", "Ge", "Ge", "Ge", "Si", "Si", "Si", "Si", "Ge", "Si", "Si", "Ge", "Si", "Si", "Ge", "Ge", "Ge", "Si", "Ge", "Si", "Si", "Ge", "Si", "Ge", "Ge", "Ge", "Si", "Si", "Si", "Ge", "Ge", "Si", "Ge", "Ge", "Ge", "Ge", "Si", "Si", "Si", "Si", "Ge", "Si", "Si", "Ge", "Si", "Si", "Ge", "Ge", "Ge", "Si", "Ge", "Si", "Si", "Si", "Si", "Si", "Si", "Sn", "Si", "Si", "Ge", "Si", "Si", "Si", "Ge", "Si", "Si", "Si", "Ge", "Si", "Si", "Si", "Si", "Si", "Si", "Si", "Si", "Si", "Si", "Si", "Si", "Si", "Ge", "Ge", "Si", "Si", "Si", "Si", "Si", "Sn", "Si", "Si", "Ge", "Si", "Si", "Si", "Ge", "Si", "Si", "Si", "Ge", "Si", "Si", "Si", "Si", "Si", "Si", "Si", "Si", "Si", "Si", "Si", "Si", "Si", "Ge", "Ge", "Si"], "positions_A": [[0.0, 0.056, 0.978], [7.808, 1.412, 2.95], [1.974, 2.743, 2.963], [1.99, 4.135, 0.947], [0.0, 11.079, 4.888], [0.028, 1.412, 6.826], [1.974, 2.744, 6.813], [1.989, 4.134, 4.916], [7.836, 5.544, 0.978], [0.031, 6.956, 2.951], [1.977, 8.337, 2.963], [1.99, 9.72, 1.009], [0.0, 5.485, 4.888], [7.805, 6.956, 6.825], [1.976, 8.337, 6.814], [1.989, 9.718, 4.86], [3.918, 0.052, 0.978], [3.946, 1.359, 2.947], [5.862, 2.744, 2.964], [5.846, 4.135, 1.008], [3.918, 11.08, 4.888], [3.89, 1.359, 6.829], [5.862, 2.743, 6.813], [5.847, 4.134, 4.86], [3.918, 5.541, 0.978], [3.887, 6.897, 2.948], [5.86, 8.337, 2.963], [5.846, 9.72, 0.946], [3.918, 5.487, 4.888], [3.949, 6.897, 6.828], [5.859, 8.337, 6.813], [5.847, 9.718, 4.916], [0.0, 0.056, 8.799], [7.808, 1.412, 10.771], [1.974, 2.743, 10.784], [1.99, 4.135, 8.768], [0.0, 11.079, 12.709], [0.028, 1.412, 14.647], [1.974, 2.744, 14.634], [1.989, 4.134, 12.737], [7.836, 5.544, 8.799], [0.031, 6.956, 10.772], [1.977, 8.337, 10.784], [1.99, 9.72, 8.83], [0.0, 5.485, 12.709], [7.805, 6.956, 14.646], [1.976, 8.337, 14.635], [1.989, 9.718, 12.681], [3.918, 0.052, 8.799], [3.946, 1.359, 10.768], [5.862, 2.744, 10.784], [5.846, 4.135, 8.829], [3.918, 11.08, 12.709], [3.89, 1.359, 14.65], [5.862, 2.743, 14.634], [5.847, 4.134, 12.681], [3.918, 5.541, 8.799], [3.887, 6.897, 10.769], [5.86, 8.337, 10.783], [5.846, 9.72, 8.767], [3.918, 5.487, 12.709], [3.949, 6.897, 14.649], [5.859, 8.337, 14.634], [5.847, 9.718, 12.737], [7.81, 0.03, 16.618], [7.832, 1.499, 18.431], [1.976, 2.77, 18.503], [1.977, 4.175, 16.617], [7.82, 0.023, 20.477], [7.828, 1.494, 22.535], [1.979, 2.776, 22.462], [1.955, 4.15, 20.475], [0.0, 5.529, 16.614], [7.825, 6.924, 18.543], [1.975, 8.241, 18.527], [1.955, 9.708, 16.614], [7.812, 5.548, 20.478], [0.012, 6.903, 22.422], [1.951, 8.261, 22.438], [2.069, 9.605, 20.479], [3.942, 0.016, 16.613], [3.926, 1.395, 18.54], [5.864, 2.801, 18.528], [5.862, 4.181, 16.614], [3.939, 0.012, 20.479], [3.93, 1.391, 22.425], [5.861, 2.806, 22.438], [5.881, 4.158, 20.479], [3.92, 5.504, 16.639], [3.926, 6.898, 18.523], [5.857, 8.287, 18.522], [5.877, 9.73, 16.638], [3.941, 5.526, 20.455], [3.9, 6.874, 22.443], [5.881, 8.306, 22.442], [5.768, 9.628, 20.454], [7.81, 0.03, 24.364], [7.832, 1.499, 26.177], [1.976, 2.77, 26.248], [1.977, 4.175, 24.363], [7.82, 0.023, 28.222], [7.828, 1.494, 30.281], [1.979, 2.776, 30.208], [1.955, 4.15, 28.221], [0.0, 5.529, 24.36], [7.825, 6.924, 26.288], [1.975, 8.241, 26.272], [1.955, 9.708, 24.36], [7.812, 5.548, 28.224], [0.012, 6.903, 30.168], [1.951, 8.261, 30.183], [2.069, 9.605, 28.225], [3.942, 0.016, 24.359], [3.926, 1.395, 26.286], [5.864, 2.801, 26.273], [5.862, 4.181, 24.359], [3.939, 0.012, 28.224], [3.93, 1.391, 30.17], [5.861, 2.806, 30.183], [5.881, 4.158, 28.225], [3.92, 5.504, 24.385], [3.926, 6.898, 26.268], [5.857, 8.287, 26.268], [5.877, 9.73, 24.383], [3.941, 5.526, 28.201], [3.9, 6.874, 30.189], [5.881, 8.306, 30.188], [5.768, 9.628, 28.2]]}, "superlattice_after_relaxing": {"cell_A": [[7.836, 0.0, 0.0], [0.0, 11.082, 0.0], [0.0, 0.0, 31.133]], "symbols": ["Ge", "Si", "Ge", "Ge", "Ge", "Si", "Si", "Si", "Ge", "Ge", "Si", "Ge", "Ge", "Ge", "Ge", "Si", "Si", "Si", "Si", "Ge", "Si", "Si", "Ge", "Si", "Si", "Ge", "Ge", "Ge", "Si", "Ge", "Si", "Si", "Ge", "Si", "Ge", "Ge", "Ge", "Si", "Si", "Si", "Ge", "Ge", "Si", "Ge", "Ge", "Ge", "Ge", "Si", "Si", "Si", "Si", "Ge", "Si", "Si", "Ge", "Si", "Si", "Ge", "Ge", "Ge", "Si", "Ge", "Si", "Si", "Si", "Si", "Si", "Si", "Sn", "Si", "Si", "Ge", "Si", "Si", "Si", "Ge", "Si", "Si", "Si", "Ge", "Si", "Si", "Si", "Si", "Si", "Si", "Si", "Si", "Si", "Si", "Si", "Si", "Si", "Ge", "Ge", "Si", "Si", "Si", "Si", "Si", "Sn", "Si", "Si", "Ge", "Si", "Si", "Si", "Ge", "Si", "Si", "Si", "Ge", "Si", "Si", "Si", "Si", "Si", "Si", "Si", "Si", "Si", "Si", "Si", "Si", "Si", "Ge", "Ge", "Si"], "positions_A": [[0.003, 0.067, 1.029], [7.811, 1.406, 2.998], [1.971, 2.739, 2.987], [1.996, 4.139, 0.979], [-0.0, 11.079, 4.926], [0.029, 1.416, 6.852], [1.975, 2.747, 6.833], [1.991, 4.135, 4.934], [7.84, 5.554, 0.934], [0.032, 6.957, 2.932], [1.975, 8.35, 2.964], [1.985, 9.701, 0.979], [-0.0, 5.486, 4.882], [7.804, 6.955, 6.832], [1.977, 8.336, 6.822], [1.989, 9.722, 4.87], [3.915, 0.053, 0.971], [3.942, 1.355, 2.951], [5.865, 2.739, 2.963], [5.844, 4.136, 1.002], [3.919, 11.083, 4.899], [3.89, 1.362, 6.841], [5.863, 2.747, 6.823], [5.845, 4.131, 4.862], [3.917, 5.53, 1.021], [3.887, 6.91, 2.968], [5.864, 8.344, 2.982], [5.852, 9.738, 0.976], [3.919, 5.491, 4.903], [3.95, 6.897, 6.845], [5.859, 8.338, 6.834], [5.847, 9.72, 4.939], [0.0, 0.059, 8.817], [7.808, 1.418, 10.78], [1.975, 2.746, 10.809], [1.991, 4.136, 8.79], [-0.0, 11.087, 12.708], [0.024, 1.386, 14.663], [1.964, 2.753, 14.69], [1.988, 4.127, 12.771], [7.836, 5.547, 8.817], [0.032, 6.958, 10.8], [1.979, 8.341, 10.795], [1.99, 9.722, 8.838], [-0.002, 5.484, 12.744], [7.803, 6.93, 14.713], [1.964, 8.334, 14.636], [1.986, 9.724, 12.69], [3.918, 0.054, 8.812], [3.946, 1.358, 10.784], [5.86, 2.744, 10.8], [5.846, 4.136, 8.844], [3.919, 11.089, 12.732], [3.894, 1.368, 14.678], [5.873, 2.756, 14.676], [5.848, 4.127, 12.704], [3.918, 5.542, 8.815], [3.886, 6.895, 10.786], [5.858, 8.339, 10.812], [5.846, 9.722, 8.791], [3.92, 5.487, 12.73], [3.951, 6.916, 14.658], [5.871, 8.354, 14.681], [5.851, 9.723, 12.766], [7.808, 0.018, 16.57], [7.826, 1.508, 18.377], [1.978, 2.772, 18.478], [1.971, 4.171, 16.588], [7.819, 0.027, 20.433], [7.827, 1.488, 22.51], [1.978, 2.77, 22.443], [1.953, 4.145, 20.457], [-0.004, 5.516, 16.655], [7.824, 6.921, 18.558], [1.977, 8.228, 18.524], [1.961, 9.727, 16.643], [7.812, 5.545, 20.483], [0.013, 6.905, 22.415], [1.951, 8.262, 22.429], [2.07, 9.604, 20.468], [3.944, 0.016, 16.619], [3.93, 1.401, 18.535], [5.86, 2.806, 18.527], [5.864, 4.181, 16.621], [3.939, 0.012, 20.467], [3.93, 1.389, 22.413], [5.86, 2.801, 22.428], [5.882, 4.157, 20.477], [3.92, 5.516, 16.597], [3.926, 6.885, 18.504], [5.853, 8.279, 18.503], [5.872, 9.714, 16.609], [3.941, 5.519, 20.44], [3.9, 6.875, 22.425], [5.882, 8.308, 22.419], [5.766, 9.628, 20.429], [7.808, 0.03, 24.346], [7.83, 1.494, 26.167], [1.974, 2.766, 26.224], [1.976, 4.172, 24.34], [7.818, 0.017, 28.226], [7.833, 1.52, 30.27], [1.989, 2.764, 30.155], [1.956, 4.153, 28.188], [0.001, 5.526, 24.342], [7.825, 6.923, 26.261], [1.974, 8.238, 26.262], [1.955, 9.709, 24.351], [7.814, 5.548, 28.189], [0.016, 6.929, 30.104], [1.963, 8.263, 30.178], [2.074, 9.604, 28.216], [3.943, 0.016, 24.346], [3.926, 1.398, 26.269], [5.865, 2.8, 26.258], [5.863, 4.179, 24.345], [3.939, 0.007, 28.201], [3.927, 1.384, 30.142], [5.852, 2.794, 30.147], [5.88, 4.161, 28.205], [3.919, 5.502, 24.368], [3.926, 6.898, 26.251], [5.857, 8.285, 26.239], [5.877, 9.731, 24.36], [3.94, 5.522, 28.181], [3.898, 6.856, 30.179], [5.871, 8.289, 30.138], [5.762, 9.626, 28.167]]}, "run_times": ["r²SCAN+rVV10 relaxation of a strained layer in VASP, 2 runs (32 atoms): 828 to 837 s each on 16 vCPUs (AMD EPYC).", "r²SCAN and HSE06 levels of a strained layer in VASP, 2 runs (32 atoms): 608 to 1,594 s each on 16 vCPUs (AMD EPYC, Intel Xeon).", "r²SCAN levels of a strained layer, without and with spin–orbit coupling, in VASP, 2 runs (32 atoms): 295 to 522 s each on 16 vCPUs (AMD EPYC, Intel Xeon).", "r²SCAN relaxation of the superlattice in VASP (128 atoms): 3,076 s on 60 vCPUs (AMD EPYC)."]}